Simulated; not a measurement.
{"subject": "Segregation of P in place of Rh to the Σ3 (111)[1-10] symmetric tilt boundary of RhAl (CsCl type)", "series": ["Guests in place of Rh at the Σ3 (111)[1-10] symmetric tilt boundary of RhAl (CsCl type), in which the guest changes", "P in place of Rh at the grain boundaries of RhAl (CsCl type), in which the boundary changes"], "method": "Plane-wave PAW r²SCAN, at a cutoff of 450 eV, with no spin–orbit coupling, zero-point energy or entropy. The periodic cell has 112 sites and one guest for every 0.61 nm² of the boundary, 8.4 Å from its images. Its size is fixed, and its second boundary, whose atoms are held, is 12.4 Å away. The learned potential PET-MAD proposed forms at the boundary from 24 starts. r²SCAN relaxed 3 of those forms, mostly the likeliest to be lowest. The perfect crystal, in a cell of 128 sites, was searched likewise. Throughout, the perfect crystal included, the guest replaces one Rh atom. It may prefer another sort of site, which isn't compared here. A guest beside a vacancy wasn't tried, and a large one may lie lower there. Relaxations ran to 0.015 eV/Å, looser than the program's default, on 6 k-points with a Gaussian smearing of 0.25 eV. Each energy is a single point on 39 k-points, at a smearing of 0.15 eV, with a search for lower electronic states, extrapolated to no smearing. In those the program solves a few k-points and interpolates to the rest, which isn't its default, and the search's trials take a coarser mesh. The other cells' meshes are about as dense. The other methods are such single points on r²SCAN's lowest structures, scaled to their own volume of RhAl: PBEsol (360 eV, lengths × 0.9977) and RPBE (360 eV, lengths × 1.0142). Neighbours are an element's atoms up to 1.25 times as far as its nearest. A Bader charge is left out where the program warned that the basins are ill-defined. A segregation energy is a form's energy less that of the guest's lowest form in the perfect crystal, so a negative one means that the boundary binds it. Whether the guest would dissolve or precipitate isn't tested.", "known_errors": "In our tests on 6 cases in conducting compounds, twice the area moved the lowest segregation energy by 0.03 eV on average (3% of the mean size, and at most 0.05 eV), and the change in the work of separation by 0.02 eV on average (2% of the mean size, and at most 0.03 eV). Harder searches on other potentials found a form over 0.05 eV lower, in the bulk or at the boundary, in 1 of 20 random cases, and on the faces in 1 of 20. The wider cells were of NiAl, RuAl and TiN, the searches were in those, ZrN and TaN, and neither had a silicide or an antisite.", "lab_check": "Too few measurements could be compared to pass or fail our segregation energies in conducting compounds. Against the only one, a loosely measured free energy in NiAl, r²SCAN bound the guest too strongly, by 438% of the measured size.", "clean_boundary": {"method": "r²SCAN", "crystal": "CsCl type", "sigma": 3, "disorientation_deg": 60.0, "energy_J_m2": 1.667, "excess_volume_A": 0.4, "work_of_separation_J_m2": 3.26, "roomiest_hole_radius_A": 2.08, "roomiest_hole_radius_in_the_bulk_A": 1.67, "repeat_in_coincidence_cells": 1, "found_by": "A search of 989 trials on interatomic potentials, ranked by the learned PET-MAD, varied the grains' slide, the boundary's number of atoms and its repeat, at the crystal's composition. r²SCAN relaxed the lowest candidates, and this is the lowest of those that ended soundly, or the simplest that ties with it."}, "in_the_perfect_crystal": [{"form": "in place of Rh", "r²SCAN": {"site_without_the_guest": {"neighbours": "8 Al at a mean 2.58 Å and 6 Rh at a mean 2.98 Å", "Voronoi_volume_A3": 13.2}, "guest_to_neighbours_A": {"Al": [2.51, 2.57, 2.57, 2.58, 2.62, 2.63, 2.63, 2.69], "Rh": [2.86, 2.88, 2.88, 3.12, 3.12, 3.13]}, "guest_Voronoi_volume_A3": 13.4, "largest_move_of_the_host_A": 0.09, "guest_Bader_charge_e": -1.58}}], "at_the_boundary": [{"form": "in place of Rh, 0.5 Å from the plane (the tightest site)", "such_places_per_nm2": 13.02, "r²SCAN": {"site_without_the_guest": {"neighbours": "7 Al at a mean 2.54 Å and 6 Rh at a mean 3.05 Å", "Voronoi_volume_A3": 14.4}, "guest_off_that_site_A": 1.46, "guest_to_neighbours_A": {"Rh": [2.34, 2.5, 2.5, 2.51], "Al": [2.58, 2.58, 2.58, 3.01, 3.01, 3.01]}, "guest_Voronoi_volume_A3": 14.3, "largest_move_of_the_host_A": 0.09, "segregation_energy_eV": -2.2}}, {"form": "in place of Rh, on the plane (the roomiest site)", "such_places_per_nm2": 6.51, "r²SCAN": {"site_without_the_guest": {"neighbours": "8 Al at a mean 2.72 Å and 6 Rh at a mean 3.11 Å", "Voronoi_volume_A3": 16.2}, "guest_off_that_site_A": 1.25, "guest_to_neighbours_A": {"Rh": [2.34, 2.34], "Al": [2.5, 2.5, 2.5, 2.5, 3.03, 3.03]}, "guest_Voronoi_volume_A3": 16.1, "largest_move_of_the_host_A": 0.11, "segregation_energy_eV": -1.52}}], "lowest_form": {"segregation_energy_eV": {"r²SCAN": -2.2, "PBEsol": -2.1, "RPBE": -1.89}, "agreement": "The methods agree on the sign. In r²SCAN, PBEsol and RPBE the boundary binds the guest. They span 0.31 eV, or 14% of the largest."}, "cohesion": {"method": "The cell is parted at a weak cut, though not the weakest, by 13 Å of vacuum, with a dipole correction, and relaxed. The change in the work of separation is the guest's energy on the faces less that in its lowest form at the boundary (Rice and Wang's measure), so a positive one strengthens it and a negative one embrittles it. This is ideal brittle parting, with no plasticity, and it matters only as far as the guest gathers there. r²SCAN relaxed 4 of the potential's forms on the faces.", "lab_check": "Too few measurements could be compared to pass or fail our changes to cohesion in conducting compounds. r²SCAN had the right sign for 0 of 2 guests that mechanical tests find to strengthen NiAl's boundaries, or for 2 of 2 with the guest left where the cut finds it. No other compound was checked.", "doubts": ["Some of these results are doubtful; see the notes after them."], "with_the_guest_in_its_lowest_form_on_or_just_under_either_face": {"form": "0.8 Å beyond the outermost plane of a face that ends in Rh, with one Rh site left empty 3.2 Å away", "r²SCAN": {"site_without_the_guest": {"neighbours": "4 Al at a mean 2.48 Å and 3 Rh at a mean 2.91 Å"}, "guest_off_that_site_A": 3.17, "guest_to_neighbours_A": {"Rh": [2.25, 2.25, 2.48], "Al": [2.47]}, "largest_move_of_the_host_A": 0.16, "guest_Bader_charge_e": -0.32, "change_in_work_function_eV": 0.25, "segregation_energy_eV": -4.98}, "change_in_work_of_separation_eV_per_guest": {"r²SCAN": -2.78, "PBEsol": -2.62, "RPBE": -2.38}, "at_this_coverage": {"r²SCAN": {"J_m2": -0.72, "percent_of_the_clean_work": -22.2}}, "agreement": "The methods agree on the sign. In r²SCAN, PBEsol and RPBE it lowers the work of this parting, which may not be the easiest. They span 0.40 eV, or 14% of the largest."}, "with_the_guest_left_where_that_cut_finds_it": {"form": "0.7 Å beyond the outermost plane of a face that ends in Rh, with one Rh site left empty on the other face", "r²SCAN": {"site_without_the_guest": {"neighbours": "7 Al at a mean 2.54 Å and 3 Rh at a mean 2.97 Å"}, "guest_to_neighbours_A": {"Rh": [2.34, 2.34, 2.34, 2.36], "Al": [2.85, 2.85, 2.86]}, "largest_move_of_the_host_A": 0.54, "guest_Bader_charge_e": -0.18, "change_in_work_function_eV": 0.13, "segregation_energy_eV": -4.07}, "change_in_work_of_separation_eV_per_guest": {"r²SCAN": -1.87, "PBEsol": -1.63, "RPBE": -1.51}, "at_this_coverage": {"r²SCAN": {"J_m2": -0.49, "percent_of_the_clean_work": -15.0}}, "agreement": "The methods agree on the sign. In r²SCAN, PBEsol and RPBE it lowers the work of this parting, which isn't the easiest. They span 0.36 eV, or 19% of the largest."}, "notes_on_the_results": {"doubts": ["So its faces are metastable, and the value of a guest that disturbs them is unsure by up to about 0.3 eV."]}}, "structure": {"about": "The lowest form at the boundary, relaxed in r²SCAN, in Å, from the guest outwards. The boundary is normal to z.", "cell": [[8.425, 0.0, 0.0], [4.212, 7.296, 0.0], [0.0, 0.0, 24.867]], "atoms": "P 0.00 0.00 0.00; Rh 0.00 0.00 2.34; Rh -2.12 1.22 0.53; Rh 2.12 1.22 0.53; Rh 0.00 -2.45 0.53; Al 2.12 -1.22 -0.81; Al -2.12 -1.22 -0.81; Al 0.00 2.45 -0.81; Al 0.00 2.49 1.69; Al 2.16 -1.25 1.69; Al -2.16 -1.25 1.69; Al 0.00 -2.38 -2.27; Al 2.07 1.20 -2.27; Al -2.07 1.20 -2.27; Al 0.00 0.00 -3.92; Al 2.11 1.22 3.22; Al 0.00 -2.43 3.22; Al -2.11 1.22 3.22; Rh 2.12 -1.22 -3.23; Rh -2.12 -1.22 -3.23; Rh 0.00 2.45 -3.23; Rh 4.21 0.01 -1.47; Rh 2.11 3.65 -1.47; Rh 2.09 -1.21 4.16; Rh -2.09 -1.21 4.16; Rh 0.00 2.42 4.16; Rh 4.21 0.00 2.44; Rh 2.11 -3.65 2.44; Rh -2.11 -3.65 2.44; Rh -4.21 -2.43 0.47; Al 4.21 2.44 -0.75; Al 0.00 0.00 5.00; Al 4.21 2.43 1.72; Al -4.21 -2.43 -2.30; Rh 0.00 -2.42 -4.89; Rh 2.10 1.22 -4.89; Rh -2.10 1.22 -4.89; Al 2.11 -3.64 -4.02; Al -2.11 -3.64 -4.02; Al 4.21 0.00 -4.02; Rh 4.21 2.44 -3.21; Al -4.21 -2.43 3.23; Al 2.10 -1.21 -5.75; Al -2.11 -1.21 -5.75; Al 0.00 2.44 -5.75; Rh 0.00 -2.43 5.85; Rh 2.11 1.22 5.85; Rh -2.11 1.22 5.85; Rh 4.21 2.43 4.17; Al 4.21 0.00 4.98; Al -2.11 -3.64 4.98; Rh 0.00 0.01 -6.60; Rh -4.21 -2.43 -4.94; Al 2.11 -1.21 6.70; Al -2.11 -1.21 6.70; Al 0.00 2.44 6.70; Rh 6.31 3.65 -1.47; Al 4.21 2.44 -5.74; Rh 0.00 0.01 7.57; Rh -4.21 -2.43 5.85; Rh 2.10 -3.65 -6.61; Rh -2.10 -3.65 -6.61; Rh 4.21 0.02 -6.61; Al 0.00 -2.42 -7.48; Al 2.10 1.22 -7.48; Al -2.11 1.22 -7.48; Al 4.21 2.44 6.71; Rh 2.10 -1.21 -8.29; Rh -2.11 -1.21 -8.28; Rh 0.00 2.44 -8.29; Rh 2.10 -3.64 7.56; Rh -2.11 -3.64 7.56; Rh 4.21 0.01 7.56; Al 0.00 -2.43 8.44; Al 2.11 1.22 8.44; Al -2.11 1.22 8.44; Al -6.32 -3.64 4.98; Al -4.21 -2.42 -7.49; Al 0.00 0.01 -9.24; Rh 2.11 -1.21 9.24; Rh -2.11 -1.21 9.24; Rh 0.00 2.44 9.24; Rh 4.21 2.44 -8.29; Al -4.21 -2.43 8.44; Al 2.10 -3.64 -9.25; Al -2.11 -3.64 -9.25; Al 4.21 0.01 -9.25; Al 0.00 0.01 10.21; Rh 0.00 -2.42 -10.02; Rh 2.10 1.22 -10.02; Rh -2.11 1.22 -10.02; Rh 4.21 2.44 9.24; Al 2.10 -1.21 -10.73; Al -2.11 -1.21 -10.73; Al 0.00 2.44 -10.73; Al 2.11 -3.64 10.21; Al -2.11 -3.64 10.21; Al 4.21 0.01 10.21; Rh -4.21 -2.42 -10.02; Rh 0.00 -2.42 10.98; Rh 2.10 1.22 10.98; Rh -2.11 1.22 10.98; Al 4.21 2.44 -10.73; Al 2.10 -1.21 11.69; Al -2.11 -1.21 11.69; Al 0.00 2.44 11.69; Rh 0.00 0.01 -11.96; Rh -4.21 -2.42 10.98; Al 4.21 2.44 11.69; Rh 2.11 -3.64 -11.96; Rh -2.11 -3.64 -11.96; Rh 4.21 0.01 -11.96"}, "run_times": ["relaxations with the learned potential PET-MAD, which propose the guest's sites, 3 runs (112 to 128 atoms): 49 to 108 s each on 16 vCPUs (AMD EPYC).", "r²SCAN relaxation, 13 runs (112 to 128 atoms): 104 to 350 s each on 8 vCPUs (AMD EPYC, Intel Xeon).", "r²SCAN single point, with a search for lower electronic states, in the DFT code, 4 runs (112 to 128 atoms): 32 to 43 s each on one H100.", "PBEsol stresses of the perfect crystal, for its lattice, in the DFT code (2 atoms): 10 s on 16 vCPUs (AMD EPYC).", "PBEsol single point, with a search for lower electronic states, in the DFT code, 3 runs (112 to 128 atoms): 20 to 27 s each on one H100.", "RPBE stresses of the perfect crystal, for its lattice, in the DFT code (2 atoms): 8 s on 16 vCPUs (AMD EPYC).", "RPBE single point, with a search for lower electronic states, in the DFT code, 2 runs (112 to 128 atoms): 20 to 22 s each on one H100.", "RPBE single point, with a search for lower electronic states, in the DFT code (128 atoms): 17 s on one H200.", "r²SCAN single point, with a search for lower electronic states, in the DFT code, 3 runs (112 atoms): 646 to 848 s each on 8 vCPUs (AMD EPYC, Intel Xeon).", "PBEsol single point, with a search for lower electronic states, in the DFT code, 4 runs (112 atoms): 182 to 586 s each on 8 vCPUs (AMD EPYC, Intel Xeon).", "RPBE single point, with a search for lower electronic states, in the DFT code, 4 runs (112 atoms): 192 to 572 s each on 8 vCPUs (AMD EPYC, Intel Xeon).", "r²SCAN single point, with a search for lower electronic states, in the DFT code (112 atoms): 47 s on one H200.", "r²SCAN relaxation, 2 runs (112 atoms): 11 to 12 s each on one H100."]}